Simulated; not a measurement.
{"fragment": "AlCl", "formula": "AlCl", "face": "Cu(111)", "about": "Part of a network of reactions for the thermal atomic layer deposition of Cu on itself. The slab was cut from the crystal at rev-vdW-DF2's lattice (a = 3.608 Å), and is 6.2 Å thick, with its lowest 50% of atoms held. In rev-vdW-DF2's tests of this slab with Cl, CO and an adatom, a finer k-mesh than the energies' moved an energy of adsorption by up to 0.02 eV (1.4%), a wider cell (where the site was the same) by 0.03 eV (2.2%), and more held layers by 0.04 eV (3.0%), where the percentages are of those energies' mean size.", "method": "Plane-wave PAW DFT. rev-vdW-DF2 made the structures and vibrations, from starts that learned potentials proposed, and r²SCAN+rVV10, optB88-vdW and RPBE are single points on those structures. optB88-vdW is close kin to rev-vdW-DF2, so their agreement shows little, and RPBE has no dispersion, so it binds large fragments too weakly. A star marks what is adsorbed. Each fragment is alone in its cell on a clean face, where a film that grows is crowded and rough. Energies are electronic, with no zero-point energy unless they say so. The slab is Cu64, with its lowest 32 atoms held, in a cell of 0.90 nm² by 22.5 Å, with a dipole correction. Its k-mesh is 2×2 shifted for structures and 4×4 shifted for energies, which are extrapolated from a Gaussian smearing of 0.2 eV. Each energy had a search for lower electronic states. rev-vdW-DF2's also tested for a magnet, and the other methods have spin only where it found one. Free molecules and solids were relaxed in rev-vdW-DF2 too, in cells and meshes of their own, and each method has one cutoff for them and the slab. Atoms count as bonded within 1.22 times the sum of their covalent radii plus 0.1 Å, and hollows of different stacking aren't told apart. Wavenumbers are with the slab held still, so by the reduced mass the stretch of a bond to one of its atoms is too low, by up to about half where that atom is much the lighter.", "search": "The learned potential PET-MAD relaxed 40 starts, which were made by docking it at random sites. It then tried 16 changes to the lowest. Another learned potential relaxed 48 more starts. DFT relaxed 3 of the proposed structures.", "known_errors": ["Against 9 binding energies of H, O and small molecules on Ru, Rh and Ir, derived from measurements, the mean absolute error was 0.33 eV (29% of the mean size) in rev-vdW-DF2, 0.49 (43%) in r²SCAN+rVV10, 0.33 (29%) in optB88-vdW and 0.29 (25%) in RPBE. In rev-vdW-DF2, all of them were too strong. RPBE's error is mostly that of NH₃ and two alkanes, which it binds too weakly or not at all. In rev-vdW-DF2, 7 differences between them of over 0.2 eV (0.61 on average) were 25% off, and 100% had the right sign. So rev-vdW-DF2 missed our pass mark (0.2 eV and 25%, with differences under 50% off and 85% right in sign). Trends between faces are barely tested. No measured case had a halogen, a precursor or a large ligand, or was on Mo or a compound.", "In all 26 whole reactions that were checked against tabulated enthalpies (of metal halides, carbonyls and RuO₄), all four methods put the way from the gaseous precursor to the film too far uphill, by a mean 1.6 to 1.9 eV a molecule (47% to 57% of the mean size). Their spread doesn't show this error, and how it's shared among the steps is unknown.", "A random 75 early fragments were searched again, about three times as hard and from another seed. In rev-vdW-DF2 that found a state over 0.1 eV lower (3% of a mean formation energy) in 6 of them, by at most 0.8 eV. The larger ones among them had had about 50 to 65 starts on PET-MAD, where later ones have 112."], "first_starts_that_became_something_else_on_PET-MAD": {"Al* + Cl*": 1}, "adsorption_energy_eV": {"reaction": "AlCl(g) → AlCl*", "rev-vdW-DF2": -2.14, "r²SCAN+rVV10": -2.64, "optB88-vdW": -2.1, "RPBE": -1.77, "range": "0.87 eV, 40% of their mean size (0.54 eV without RPBE)", "signs": "agree"}, "formation_energy_eV": {"reaction": "Al(solid) + HCl(g) → AlCl* + 0.5 H2(g)", "rev-vdW-DF2": -1.75, "r²SCAN+rVV10": -1.87, "optB88-vdW": -1.9, "RPBE": -1.43, "range": "0.47 eV, 27% of their mean size (0.15 eV without RPBE)", "signs": "agree"}, "desorption": {"about": "Whole, by detailed balance with an ideal gas, assuming that every collision sticks with no barrier, on 15 sites a nm². It may react sooner. The adsorbate's atoms vibrate harmonically on a rigid slab, with imaginary modes and those under 50 cm⁻¹ raised to that, which understates the entropy of what is loosely bound.", "°C": [200, 300, 400], "rev-vdW-DF2_zero_point_change_on_adsorbing_eV": 0.04, "free_energy_of_adsorption_at_10_Pa_eV": {"rev-vdW-DF2": [-0.98, -0.76, -0.53], "r²SCAN+rVV10": [-1.49, -1.26, -1.03], "optB88-vdW": [-0.94, -0.71, -0.49], "RPBE": [-0.62, -0.39, -0.16]}, "log10_rate_constant_per_s": {"rev-vdW-DF2": [-6.5, -2.7, 0.0], "r²SCAN+rVV10": [-11.8, -7.1, -3.8], "optB88-vdW": [-6.0, -2.3, 0.3], "RPBE": [-2.6, 0.5, 2.7], "range": [9.2, 7.6, 6.5], "range_without_RPBE": [5.8, 4.8, 4.1]}}, "in_rev-vdW-DF2": {"bonded": "Al to 3 Cu", "bonds_to_the_slab_Å": {"Al1–Cu(s)": [2.41, 2.41, 2.43]}, "own_bonds_Å": {"Al1–Cl2": 2.1}, "bader_charge_e": 0.79, "bader_charges_e": {"Al1": 1.59, "Cl2": -0.8}, "work_function_eV": {"clean": 5.02, "with_it": 5.25}, "d_band_centre_of_the_bonded_atoms_when_clean_eV": -2.44, "largest_move_of_a_slab_atom_Å": 0.04, "wavenumbers_cm-1": "40 40 118 125 172 557", "structure_Å": "Al1 0.00 0.00 1.89; Cl2 0.00 0.00 3.99; Cu(s) -0.03 -1.49 -0.01; Cu(s) -1.32 0.76 0.00; Cu(s) 1.27 0.77 -0.01"}, "run_times": ["a search for a fragment's poses with the learned potential PET-MAD (66 atoms): 114 s on 16 vCPUs (AMD EPYC).", "relaxations with a learned potential, and not DFT (66 atoms): 4 s on one shared H100.", "rev-vdW-DF2 relaxation of a slab, 4 runs (64 to 66 atoms): 33 to 131 s each on 16 vCPUs (AMD EPYC, Intel Xeon).", "rev-vdW-DF2 single point on a slab, with a search for lower electronic states, 3 runs (64 to 66 atoms): 61 to 442 s each on 16 vCPUs (AMD EPYC, Intel Xeon).", "r²SCAN+rVV10 single point on a slab, with a search for lower electronic states, 2 runs (64 to 66 atoms): 156 to 185 s each on 16 vCPUs (AMD EPYC).", "optB88-vdW single point on a slab, with a search for lower electronic states, 2 runs (64 to 66 atoms): 51 to 106 s each on 16 vCPUs (AMD EPYC, Intel Xeon).", "RPBE single point on a slab, with a search for lower electronic states, 2 runs (64 to 66 atoms): 42 to 71 s each on 16 vCPUs (AMD EPYC).", "rev-vdW-DF2 force constants of an adsorbate by finite differences in the DFT code (66 atoms): 113 s on 16 vCPUs (AMD EPYC)."]}